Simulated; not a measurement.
{"formula": "SrZrRh2", "space_group": "P4/mmm", "property": "orbital make-up of the electronic states", "method": {"name": "r²SCAN, with Löwdin's projections of the states", "program": "our DFT code", "known_error": "In our tests on 61 crystals, our DFT code and VASP agreed within 0.05 eV on a centre and 1 point on a share nine times in ten, but another choice of orbitals often changes a share by 10 to 60% of itself, and typically moves a centre by 0.1 eV, or by 0.3 for an early metal's d and 0.7 for a metal's p."}, "notes": ["Our DFT code projects the states on free atoms' orbitals, made orthogonal by Löwdin's method, and our own script averages over energy, so counts and shares are approximate.", "A shell's centre is the mean energy of the middle 80% of its filled states, over all its element's atoms, and its marks are the means around their 10% and 90% points. Its count includes its share of the bonds, so a formally empty shell has one too.", "Energies are from the Fermi level, and states are counted down to −12 eV, or −17 for Zr 4d. A shell may have gaps between its marks, so its centre is a mean and needn't be a level. Weight in a distant band can pull a mark far out, and the centre too.", "Densities of states are of both spins, and are converged to about 5%, except beside narrow peaks and in dips. Those at the Fermi level are averaged over about 0.1 eV, so beside a steep edge they take in its tail.", "The rest of the states lies in shells that aren't named, such as most elements' outer s, or in no orbital, as between the atoms. Most metals' empty p shells aren't projected on, so their neighbours' counts and shares take in part of that weight.", "The empty d shell of Sr is projected on for the shares, and not for the counts.", "The d shell of Sr is wide enough to take in part of the neighbours' states, so its weight at the Fermi level can be too high."], "values": {"filled_shells": {"Zr 4d": {"electrons_per_atom": 2.8, "centre_eV": -2.9, "lower_mark_eV": -4.1, "upper_mark_eV": -0.8}, "Rh 4d": {"electrons_per_atom": 8.6, "centre_eV": -2.41, "lower_mark_eV": -3.7, "upper_mark_eV": -1.2}}, "states_at_the_fermi_level_per_eV_per_atom": 0.33, "mean_states_per_eV_per_atom_in_ranges_from_the_fermi_level": {"−1.5 to 0 eV": 0.77, "−0.3 to 0 eV": 0.39, "0 to 0.3 eV": 0.45, "0 to 1.5 eV": 0.63}, "shares_at_the_fermi_level_percent": {"Rh 4d": 37, "Zr 4d": 21, "Sr 4d": 19, "the rest": 23}, "states_at_the_fermi_level_per_eV_per_atom_of_its_element": {"Sr 4d": 0.25, "Zr 4d": 0.28, "Rh 4d": 0.25}}, "structure": {"cell": {"a": 3.313, "c": 7.4}, "sites": [["Sr", "1a", 0, 0, 0], ["Zr", "1b", 0, 0, 0.5], ["Rh", "2h", 0.5, 0.5, 0.2996]], "relaxed_in": "r²SCAN", "starting_structure": "a calculated one from the Alexandria database"}, "ground_state": {"method": "r²SCAN", "program": "our DFT code", "energy_above_hull_meV_per_atom": 48, "magnetic_order": "none"}, "notes_on_the_results": {"notes": ["Within 1.5 eV of the Fermi level the density of states, per eV and atom and averaged over about 0.1 eV, is highest (1.72) at −1.40 eV. Within 1.5 eV of the Fermi level it is lowest (0.33) at the Fermi level."]}, "run_times": {"this_property": ["Our DFT code, r²SCAN single point with density of states, 2 runs (4 atoms, 605 k-points, 3,600-point k-mesh for the density of states): 14 s each on 4 vCPUs (AMD EPYC).", "Of these, the runs added for the analysis of the shells (methods run: r²SCAN) used 56 vCPU-seconds.", "Of these, the runs added for the analysis of the Fermi level (methods run: r²SCAN) used 56 vCPU-seconds.", "A calculation may also rest on runs that weren't added for it."]}}